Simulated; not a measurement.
{"formula": "Mg3Si2", "space_group": "P4_32_12", "property": "phonon-limited electrical resistivity", "method": {"name": "An attempt at harmonic phonons and their coupling to the electrons by linear response in r²SCAN, without spin–orbit coupling", "program": "dft", "known_error": "In our tests, several metals that have been made had an imaginary phonon in PBEsol, and of the 48 that didn't, three had one in r²SCAN."}, "structure": {"cell": {"a": 5.248, "c": 13.605}, "sites": [["Mg", "4a", 0.1299, 0.1299, 0], ["Mg", "8b", 0.0938, 0.3779, 0.3845], ["Si", "8b", 0.0995, 0.1683, 0.8003]], "relaxed_in": "r²SCAN", "starting_structure": "a guess, made by putting other elements into a known structure and scaling its cell"}, "values": {"resistivity_300K_microohm_cm": null}, "ground_state": {"method": "r²SCAN", "program": "dft", "energy_above_hull_meV_per_atom": 175, "magnetic_order": "none"}, "notes_on_the_results": {"notes": ["No value is given. Its phonons are real at the calculated wavevectors but come out imaginary between them, as they do in a crystal that is nearly unstable, or on a mesh that is too coarse. One such is 1.3i meV, which may be a real instability or the interpolation's fault. There were 2 runs, in which the phonons' mesh, the k-points and the Fermi surface's mesh stood for supercells of the following widths. At 14, 27 and 82 Å, a calculated phonon was imaginary, at 1.9i meV. At 14, 41 and 82 Å, some phonons came out imaginary between the calculated wavevectors. No larger mesh was tried, by our limits on a calculation's memory and time.", "The remaining notes are on the crystal's structure and ground state.", "Another structure of this formula, one from the Materials Project in space group C2/c, lies 27 meV per atom below the crystal."]}, "run_times": {"this_property": ["r²SCAN single point (20 atoms, 32 k-points): 14 s on 4 vCPUs (Intel Xeon).", "r²SCAN single point (20 atoms, 256 k-points): 19 s on 16 vCPUs (Intel Xeon).", "r²SCAN relaxation (20 atoms, 100 k-points, 2 steps): 11 s on 16 vCPUs (AMD EPYC).", "r²SCAN DFPT electron–phonon coupling with its ground state, Boltzmann resistivity and Eliashberg equations, completed despite an imaginary phonon, 2 runs (20 atoms, 9-point q-mesh, 1,944-point fine k- and q-mesh): 39 min (72 k-points) and 47 min (243 k-points) on 60 vCPUs (Intel Xeon).", "Together these used 86 vCPU-hours."]}}